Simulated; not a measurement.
{"formula": "TaFeRuGe", "space_group": "F-43m", "property": "magnetocrystalline anisotropy and orbital moments", "method": {"name": "r²SCAN with spin–orbit coupling, in the projected form, by second variation, summed by tetrahedra", "program": "dft", "known_error": "On 20 ferromagnetic metals in our tests, given their measured structures and orders, it had the measured easy direction for 16 and the anisotropy constant within a factor of two for 10, but another order can reverse its sign. r²SCAN has no unique form for spins that can tilt. On 60 random magnets with small cells, in the DFT code but with smearing, older PAW data and coarser k-meshes, the spin–orbit part in its multicollinear form, which we trust less, differed from the projected form's by a median of 21%, and had the other sign for 6. In the projected form, second variation came within 10% of self-consistent runs for 56 of the 58 of those that had both."}, "notes": ["With so heavy an element, second variation can be a third off a self-consistent result.", "The anisotropy is for 0 K, and includes the dipolar energy. We haven't tested the orbital moments against measurements.", "The remaining notes are on the crystal's structure and ground state.", "r²SCAN puts the magnetic metals Cr, Fe and Co too low in energy beside many of their compounds, so one that has been made can seem unstable, most of all where that element is among its competing phases.", "r²SCAN can give a metal moments that are too large, or that the real one lacks, and can choose the wrong order."], "caution": "The crystal's structure or ground state is in some doubt; see the notes after the results.", "values": {"anisotropy_constant_MJ_per_m3": -1.59, "anisotropy_energy_meV_per_magnetic_atom": -0.55, "easy_plane_at_right_angles_to": "c", "direction_is_clear_of_the_k_point_error": true, "orbital_moments_μB": {"spins along c": {"Fe": 0.055, "Ru": 0.013}, "spins along a": {"Fe": 0.051, "Ru": 0.003}}}, "structure": {"cell": {"a": 6.077}, "sites": [["Ta", "4a", 0, 0, 0], ["Fe", "4c", 0.25, 0.25, 0.25], ["Ru", "4d", 0.75, 0.75, 0.75], ["Ge", "4b", 0.5, 0.5, 0.5]], "relaxed_in": "r²SCAN", "starting_structure": "a calculated one from the Open Quantum Materials Database"}, "ground_state": {"method": "r²SCAN", "program": "dft", "energy_above_hull_meV_per_atom": 102, "magnetic_order": "antiferromagnetic"}, "notes_on_the_results": {"notes": ["In the calculated order, spins are opposed in 2/3 of the Fe–Fe pairs at 4.30 Å and in none at 6.08 Å. The real crystal's pattern can be another.", "Spin–orbit coupling is added to the collinear state by second variation. In r²SCAN the spin moments within atomic spheres are Fe ±1.98, Ru ±0.15 μB.", "The spins lie in the plane at right angles to c. Along c they cost 0.55 meV per magnetic atom more, so K = −1.59 MJ/m³, to within about 0.07 from the k-points and how they are summed. The order has less symmetry than the crystal, and this is for the domain whose spins are reversed by the shortest step along [011] and kept by that along [110].", "In meV per magnetic atom, the energy along a less that along c is made of −0.51 from spin–orbit coupling in second variation with smearing, −0.03 from removing the smearing and −0.01 from the dipolar fields between the atoms (without a sample's shape). Half the change in each element's spin–orbit energy is Ta −0.28, Fe −0.16, Ru −0.02, Ge +0.04. That splits what two elements cause together equally between them, and would add up to the first part if second order were exact.", "Orbital moments are means over a site's atoms, projected on orthogonalised (Löwdin) atomic orbitals, in second variation, and positive where parallel to the atom's spin.", "The dipolar part is summed over the spin density of the run without spin–orbit coupling. It leaves out each atom's field on itself, taking an atom to be all the points that lie nearest to it.", "In its projected form, r²SCAN sees the spin density only along the direction that is being tested, so a tilt of the spins away from that direction has no exchange field.", "The finest k-mesh has 3,456 points. The directions' energies are summed on it by tetrahedra, which have no smearing but converge more slowly with the k-mesh. The density, the spin and orbital moments and the elements' shares have a Gaussian smearing of 0.1 eV. The PAW data and the cutoff, of 561 eV, are the defaults of the DFT code.", "The remaining notes are on the crystal's structure and ground state.", "In its magnetic order, a distortion strains the crystal by up to 1.2%, which is averaged out in the structure that is given."]}, "run_times": {"this_property": ["r²SCAN single point (8 atoms, 432 k-points, spin-polarised): 50 s on 4 vCPUs (Intel Xeon).", "NumPy and SciPy, dipolar sum over the spin density: 6 s on 4 vCPUs (Intel Xeon).", "r²SCAN single point with force-theorem magnetic anisotropy, continued from the converged state (8 atoms, 432 k-points, 3,456-point k-mesh for the non-self-consistent bands, spin-polarised): 7.4 min on 4 vCPUs (Intel Xeon).", "Together these used 33 vCPU-minutes."]}}